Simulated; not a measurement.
{"formula": "BaCrO4", "space_group": "Pnma", "property": "relaxed structure and formation energy", "method": {"name": "r²SCAN", "program": "dft", "known_error": "On oxides and halides in our tests, it missed measured formation enthalpies by 0.07 eV per atom and volumes by 1% on average. Its competing phases and elements may have used any of our builds. Put on one zero, their energies agreed within 0.13 meV per atom in nine of ten, but about one magnetic run in fifty ended in another state."}, "notes": ["The hull is built from a list of measured and predicted phases of these elements, in the same method. Most of those were relaxed by a learned potential and then loosely by DFT, which in a few left the potential's cell as it was.", "In our tests the cohesive energies of 22 transition metals missed by 0.4 eV per atom on average, and a compound carries its elements' errors in proportion.", "A label such as O1 counts that element's sites, in the structure's order.", "The formation energy is relative to bcc Ba, antiferromagnetic bcc Cr and O₂ molecules.", "In a chromate or an alkali metal's vanadate, the gap in r²SCAN can be too wide, as four were by 15 to 23% in our tests."], "values": {"formation_energy_eV_per_atom": -2.583, "energy_above_hull_meV_per_atom": 0, "cohesive_energy_eV_per_atom": 5.4, "band_gap_eV": 3.23, "gap_is_direct": false, "least_direct_gap_eV": 3.26, "density_g_per_cm3": 4.55, "volume_Å3_per_atom": 15.4, "magnetic_order": "none", "dimensions_of_bonding": 3, "is_polar": false, "nearest_neighbours_Å": {"Cr–O": 1.63, "Ba–O": 2.74}, "neighbours": {"Ba": "12 O at 2.74 to 3.31 Å", "Cr": "4 O (2 at 1.63 and 2 at 1.65 Å) [CrO₄ tetrahedron]", "O1": "1 Cr at 1.63 Å and 3 Ba (1 at 2.77 and 2 at 3.16 Å)", "O2": "1 Cr at 1.63 Å and 3 Ba (1 at 2.74 and 2 at 3.31 Å)", "O3": "1 Cr at 1.65 Å and 3 Ba (1 at 2.81, 1 at 2.85 and 1 at 2.94 Å)"}, "shortest_distances_of_other_pairs_Å": {"Ba–Cr": 3.58}, "lowest_mixture_of_other_formulas": [{"formula": "Ba3Cr2O8", "space_group": "C2", "share_of_atoms": 0.542, "formation_energy_eV_per_atom": -2.729, "structure_is_from": "the Materials Project"}, {"formula": "BaCr2O7", "space_group": "C2/c", "share_of_atoms": 0.417, "formation_energy_eV_per_atom": -2.224, "structure_is_from": "the Materials Project"}, {"formula": "O2", "space_group": "C2/m", "share_of_atoms": 0.042, "formation_energy_eV_per_atom": -0.028, "structure_is_from": "the Materials Project"}], "energy_above_that_mixture_meV_per_atom": -177}, "measured": ["The measured enthalpy of formation is −2.498 eV per atom, taken here to be of the form with space group Pnma (quoted from Dean, Lange's Handbook of Chemistry, 1979).", "The measured optical gap is 2.63 eV, at an unstated temperature, taken here to be of the form with space group Pnma (quoted by Gawande and Thakare, International Nano Letters, 2013).", "The measured quadrupole coupling of its Cr atoms is 4.9 MHz, for ⁵³Cr, at room temperature, by nuclear magnetic resonance, on a powder (Bastow et al., Physical Review Materials, 2023).", "The measured asymmetry of the field gradient of its Cr atoms is 0.16, at room temperature, by nuclear magnetic resonance, on a powder (Bastow et al., Physical Review Materials, 2023).", "A measured enthalpy of formation is usually for about 298 K, and from the elements in their standard states. It includes zero-point motion and the heat that the compound and its elements take up from 0 K, which a calculated formation energy leaves out.", "Measured: band gap 2.63 eV.", "Measured: band gap 2.63 eV (powder, UV-visible diffuse reflectance).", "Measured: density 4.498 g/cm³ (293 K).", "Measured: density 4.5 g/cm³ (288 K, printed as specific gravity).", "Measured: density 4.498 g/cm³ (orthorhombic, barite type).", "Measured: formation enthalpy -1446 kJ/mol (298 K).", "Measured: formation enthalpy -1446 kJ/mol, or -2.4978 eV/atom (298 K).", "Measured: volume 15.38 Å³/atom (diffraction)."], "structure": {"cell": {"a": 9.103, "b": 5.534, "c": 7.336}, "sites": [["Ba", "4c", 0.1836, 0.25, 0.1557], ["Cr", "4c", 0.0579, 0.25, 0.6939], ["O", "4c", 0.1822, 0.25, 0.5333], ["O", "4c", 0.3907, 0.25, 0.8855], ["O", "8d", 0.0816, 0.0092, 0.8222]], "relaxed_in": "r²SCAN", "before_relaxation": {"source": "a calculated one from the Materials Project", "space_group": "P2_12_12_1", "cell": {"a": 6.501, "b": 7.109, "c": 7.926}, "sites": [["Ba", "4a", 0.2227, 0.0907, 0.3595], ["Cr", "4a", 0.2495, 0.412, 0.8953], ["O", "4a", 0.0414, 0.5433, 0.8667], ["O", "4a", 0.0551, 0.4454, 0.4297], ["O", "4a", 0.2008, 0.7106, 0.2253], ["O", "4a", 0.2157, 0.2647, 0.0519]]}}, "notes_on_the_results": {"notes": ["DFT reaches this structure both by itself and after a learned potential has taken the relaxation's first steps. No distortion of lower symmetry was looked for, except any that an order of spins or orbitals brings, so the crystal may be unstable against one.", "The crystal's relaxation began in space group P2_12_12_1 with 24 atoms in the primitive cell, and ended within 0.03 Å of the higher symmetry of space group Pnma.", "Through its 12 O, Ba shares faces with 4 Ba, edges with 6 Ba and 5 Cr, and corners with 2 Cr. Through its 4 O, Cr shares edges with 5 Ba, and corners with 2 Ba.", "Another structure of this formula, one built by analogy with a form of SrCrO₄, in space group P2_1/c, lies 5 meV per atom above the crystal, which counts as a tie, and its volume is about 5% larger.", "The relaxed crystal is itself among the listed phases, one from the Materials Project, and the Materials Project or the COD lists a sample in that entry's space group, which needn't be the relaxed crystal's.", "No lower state came from starting with parallel or opposed spins.", "The band gap is indirect, from the zone-boundary point k = (0.5, 0, 0.5) to Γ. The least direct gap lies at Γ. Here k is in the reciprocal axes of the conventional cell."]}, "run_times": {"relaxation_and_ground_state": ["The learned potential PET-OMat, first guess at the structure, which DFT may not use (24 atoms): 12 s on 4 vCPUs (AMD EPYC).", "r²SCAN single point, 3 runs (24 atoms): from 20 s (24 k-points, light settings) to 43 s (36 k-points, spin-polarised) on 4 vCPUs (Intel Xeon), summing to 98 s.", "r²SCAN single point, 6 runs (spin-polarised, light settings): from 8 s (24 atoms, 64 k-points) to 66 s (48 atoms, 32 k-points) on 16 vCPUs, summing to 2.7 min.", "r²SCAN relaxation, 5 runs (24 atoms): from 8 s (24 k-points, 2 steps) to 14 s (96 k-points, 2 steps) on 16 vCPUs, summing to 58 s.", "r²SCAN single point with band energies (24 atoms, 24 k-points, bands at 55 k-points): 17 s on 16 vCPUs (Intel Xeon).", "r²SCAN single point with band energies (24 atoms, 24 k-points, bands at 15 k-points): 43 s on 4 vCPUs (Intel Xeon).", "Together these used 73 vCPU-minutes."]}}